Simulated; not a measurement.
{"formula": "SrBi2O4", "space_group": "C2/m", "property": "point defect", "of": {"defect": "O vacancy", "site": ["O", "4i", 0.3267, 0, 0.5764]}, "method": {"name": "HSE06 supercell at one k-point, with the atoms relaxed from where r²SCAN+rVV10 left them after a search in PBEsol, and corrected for its size, with r²SCAN+rVV10's changes of energy in a larger supercell of 140 atoms", "program": "VASP 6.6.1, with our DFT code for the band gap and the permittivities, and pydefect 0.10.1 for the correction", "known_error": "Seven anion vacancies' levels were 0.5 eV from measured ones on average; those tests had no larger supercell and no relaxation in the hybrid."}, "notes": ["An element's sites are numbered in the order in which the structure lists them.", "The remaining notes are on the crystal's structure and ground state.", "Without spin–orbit coupling, a wide gap in r²SCAN+rVV10 of an oxide of Bi is typically within about 10% of the measured edge of absorption.", "With spin–orbit coupling a gap in r²SCAN+rVV10 is usually too narrow, so it needn't be nearer the real one than the gap without."], "caution": "Some of these results are doubtful; see the notes after them.", "values": {"host_band_gap_eV": 3.78, "stable_charges": [2, 1, 0], "further_charges_may_be_stable": true, "transition_levels": [{"charges": "+2/+1", "above_valence_band_eV": 2.24, "below_conduction_band_eV": 1.54}, {"charges": "+1/0", "above_valence_band_eV": 2.26, "below_conduction_band_eV": 1.52}], "capture_of_a_carrier": {"charge_before": 1, "captures": "hole", "zero_phonon_line_eV": 2.24, "relaxation_energy_eV": 1.8, "mean_phonon_energy_meV": 27, "huang_rhys_factor": 68.0, "classical_barrier_to_nonradiative_capture_eV": 0.03, "emission_peak_if_radiative_eV": null, "emission_width_at_300_K_eV": null}}, "structure": {"cell": {"a": 19.22, "b": 4.328, "c": 5.991, "beta": 93.55}, "sites": [["Sr", "4i", 0.2349, 0, 0.2605], ["Bi", "4i", 0.101, 0, 0.8121], ["Bi", "4i", 0.4248, 0, 0.7258], ["O", "4i", 0.0914, 0, 0.1713], ["O", "4i", 0.2056, 0, 0.8501], ["O", "4i", 0.3267, 0, 0.5764], ["O", "4i", 0.4057, 0, 0.0739]], "relaxed_in": "r²SCAN+rVV10", "starting_structure": "a calculated one from the Materials Project"}, "ground_state": {"method": "r²SCAN+rVV10", "program": "our DFT code", "energy_above_hull_meV_per_atom": 0, "magnetic_order": "none"}, "notes_on_the_results": {"notes": ["Charges from +2 to −2 were calculated, in a supercell of 56 atoms whose images lie 10.5 Å apart. There, at one mean-value k-point, away from Γ, VASP relaxed 30 defect structures with PBEsol, and then, with r²SCAN+rVV10, the best at each charge that the defect held. A relaxation stops, often at its first step in the second functional, once it is predicted to gain under 4 meV more in the first or 8 meV in the second, and that gain is counted. One that runs out of steps may have up to 50 meV left. The size correction (after Kumagai and Oba) uses a static permittivity of 9 to 26 by axis. Each of three sites of O had its own search through the charges. The numbers here are for the site O3, on which the defect costs least in r²SCAN+rVV10, to within 0.1 eV, in mid-gap. Of the four sites that O has, only three were calculated.", "VASP then relaxed the perfect cell and five of the defect's structures in HSE06, on the same lattice but without dispersion forces. The perfect cell's atoms moved by up to 0.07 Å, which gained 0.13 eV, and the defect's structures were given the same moves beforehand. The valence-band top is the perfect cell's highest level, moved by r²SCAN's step from its k-point to the true top. The gap of 3.78 eV is HSE06's by our DFT code on r²SCAN's structure, plus the 0.05 eV by which relaxing widened it at the cell's k-point. These values leave out spin–orbit coupling, which narrows the ground state's gap by 0.17 eV.", "With r²SCAN+rVV10, VASP also relaxed the states that are stable or nearly so in a larger supercell, of 140 atoms whose images lie 14.5 Å apart, and corrected them likewise. That changed their energies by +0.15 eV at +2, +0.01 eV at +1, −0.03 eV at 0 and −0.19 eV at −2. HSE06 wasn't run in that cell, and its energies at those charges are given the same changes. A still larger cell might move a level by up to as much again, either way.", "As the Fermi level rises through the gap, the defect's charge goes from +2 to +1, then 0. (+2/+1) lies 2.24 eV above the valence-band top and 1.54 eV below the conduction-band bottom. (+1/0) lies 2.26 eV above the valence-band top and 1.52 eV below the conduction-band bottom. No negative state was found to be stable in the gap.", "Counting from the valence-band top, the study from r²SCAN+rVV10's energies, in HSE06's gap of 3.73 eV on r²SCAN's structure, has (+2/+1) at 2.24 eV; (+1/0) at 2.25 eV.", "At a charge of +2, its nearest Bi (at first 2.02 Å away) moves about 0.45 Å outwards. At a charge of +1, with one unpaired electron and 74% of the atoms' spin on one Bi, its nearest Bi (at first 2.02 Å away) moves about 0.05 Å inwards. At a charge of 0, its nearest Bi (at first 2.02 Å away) moves about 0.15 Å inwards.", "The defect's own relaxation in HSE06 gained 0.05 eV at +2, 0.02 eV at +1 and 0.02 eV at 0.", "At a charge of +1 the defect can capture a hole from the valence-band top, which frees 2.24 eV. The atoms then move, by 8.7 amu^½ Å in mass-weighted distance, and give 1.80 eV to phonons, so the emission peaks at 0.44 eV. Of that relaxation, 0.38 eV is the correction for the cell's size, mostly for the ions' polarisation beyond it. The motion and its forces are only those within the cell. By the forces that set off that motion, the phonons' mean energy is 27 meV, and so the Huang–Rhys factor is 68. That makes the band 0.51 eV wide at half its height in the cold, and 0.75 eV at 300 K. The two states' parabolas cross 0.03 eV up, which is the classical barrier to capture without light. Any error in HSE06's gap passes into these energies. Stiff modes rule the phonons' mean energy, so the Huang–Rhys factor is a lower bound. By these energies so much of what the capture frees goes to phonons that it would hardly give light, so its peak and width are only for information. In our one test, HSE06 put the emission of C in GaN 0.6 eV too low.", "The levels on the other sites are only for information, and are from r²SCAN+rVV10's energies in the first supercell, counted from HSE06's valence-band top. On O2 it costs 0.18 eV more in mid-gap, and has (+2/+1) at 2.00 eV; (+1/0) at 2.18 eV. On O1 it costs 0.29 eV more in mid-gap, and has (+2/+1) at 2.17 eV; (+1/0) at 2.30 eV. Another site is within 0.1 eV of the cheapest somewhere in the gap, and its deepest level may differ from the reported site's by over 0.25 eV, so the real crystal may have both sites' levels.", "These further numbers aren't settled. States at a charge of −1 and −2 aren't counted, since a carrier is held only weakly or loosely, and a distortion that wasn't calculated might trap it. If they are counted, then by HSE06's own states, at +2, +1, 0, −1 and −2, (0/−1) lies 0.14 eV below the conduction-band bottom, and (−1/−2) lies 0.14 eV below the conduction-band bottom. The energy of so spread an electron depends on the cell. At its one k-point, the perfect crystal's lowest empty level lies 0.03 eV above the conduction-band bottom, and the electron gains up to 0.13 eV by exchange with itself.", "The charge +1 is stable by only 0.01 eV, which is within this method's error, so it may not be stable at all. In such a compound of Bi, HSE06's gap may be too wide as well as too narrow, and the levels' depths err with it."]}, "run_times": {"this_property": ["Our DFT code, r²SCAN single point, 2 runs (14 atoms): 7 s (36 k-points) and 18 s (160 k-points) on 4 vCPUs (AMD EPYC).", "Our DFT code, r²SCAN single point with band energies (14 atoms, 36 k-points, bands at 94 k-points): 7 s on 16 vCPUs (AMD EPYC).", "Our DFT code, r²SCAN single point with band energies, 3 runs (14 atoms): from 8 s (100 k-points, bands at 4 k-points) to 13 s (36 k-points, bands at 32 k-points) on 4 vCPUs (AMD EPYC), summing to 32 s.", "Our DFT code, HSE06 single point with band energies (14 atoms, 25 k-points, bands at 9 k-points): 52 s on 16 vCPUs (AMD EPYC).", "Our DFT code, r²SCAN DFPT Γ-point phonons, permittivity and Born charges with their ground state (14 atoms, 36 k-points, further k-points of its own for the field's response): 56 s on 4 vCPUs (AMD EPYC 9R45).", "pydefect, finite-size charge corrections, 41 runs: 2 to 4 s each on 4 vCPUs, summing to 1.9 min.", "Its runs, timed or not, include those on the perfect crystal, and the semilocal search for the defect's structures."]}}